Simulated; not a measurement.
{"formula": "Co3Cr(PO4)4", "space_group": "Pm", "property": "magnetic ground state among collinear orders", "method": {"name": "r²SCAN+U (U = 2.3 eV on Co and 1 eV on Cr)", "program": "dft", "known_error": "On oxides and halides with a U in our tests, it told rightly whether a magnet has a net moment or is an antiferromagnet in 158 of 184, missed measured ordered moments by 0.3 μB on average, and gave an order to 10 of 11 that really have none. Its competing phases and elements may have used one too. Put on one zero, their energies agreed within 0.13 meV per atom in nine of ten, but about one magnetic run in fifty ended in another state."}, "notes": ["The moments are spins alone, and a site's is that within a sphere whose radius is about 0.4 of its atom's shortest bond.", "A label such as Co1 counts that element's sites, in the structure's order.", "In our tests on oxides, the gap in r²SCAN with a U missed measured ones by 0.5 eV on average, and was about as often too wide as too narrow."], "caution": "Some of these results are doubtful; see the notes after them.", "structure": {"cell": {"a": 4.772, "b": 5.754, "c": 9.63, "beta": 91.12}, "sites": [["Co", "1a", 0, 0, 0], ["Co", "1a", 0.3963, 0, 0.4996], ["Co", "1b", 0.4963, 0.5, 0.9629], ["Cr", "1b", 0.8921, 0.5, 0.461], ["P", "1a", 0.5558, 0, 0.8234], ["P", "1a", 0.8377, 0, 0.3204], ["P", "1b", 0.0683, 0.5, 0.1411], ["P", "1b", 0.3292, 0.5, 0.6405], ["O", "1a", 0.1531, 0, 0.3491], ["O", "1a", 0.2425, 0, 0.8511], ["O", "1a", 0.5938, 0, 0.6658], ["O", "1a", 0.7885, 0, 0.1639], ["O", "1b", 0.1203, 0.5, 0.2966], ["O", "1b", 0.2815, 0.5, 0.7967], ["O", "1b", 0.6395, 0.5, 0.6147], ["O", "1b", 0.7526, 0.5, 0.1104], ["O", "2c", 0.2162, 0.2912, 0.0697], ["O", "2c", 0.1696, 0.294, 0.5674], ["O", "2c", 0.7107, 0.2086, 0.8919], ["O", "2c", 0.6906, 0.2096, 0.3918]], "relaxed_in": "r²SCAN+U (U = 2.3 eV on Co and 1 eV on Cr)", "starting_structure": "a calculated one from the Materials Project"}, "values": {"magnetic_order": "ferrimagnetic", "kind_of_order_is_decided_in_this_method": false, "net_moment_μB_per_formula_unit": 1.0, "magnetisation_T": 0.044, "site_moments_μB": {"Co1": -3.0, "Co2": 2.96, "Co3": 2.98, "Cr": -2.38, "O1": 0.15, "O2": -0.14, "O3": 0.14, "O4": -0.1, "O6": 0.13, "O8": 0.16, "O10": 0.07, "O12": 0.06}, "list_of_orders": [{"order": "the ground state's order (spins opposed in all of the Co1–Co3 pairs at 3.75 Å, none of the Co1–Co1 pairs at 4.79 Å, all of the Co3–Cr pairs at 5.10 Å and all of the Co1–Co2 pairs at 5.19 Å)", "energy_meV_per_magnetic_atom": -35}, {"order": "spins opposed in all of the Co1–Co3 pairs at 3.75 Å, none of the Co1–Co1 pairs at 4.79 Å, all of the Co3–Cr pairs at 5.10 Å and none of the Co1–Co2 pairs at 5.19 Å", "energy_meV_per_magnetic_atom": -34}, {"order": "spins opposed in all of the Co1–Co3 pairs at 3.75 Å, none of the Co1–Co1 pairs at 4.79 Å, none of the Co3–Cr pairs at 5.10 Å and all of the Co1–Co2 pairs at 5.19 Å", "energy_meV_per_magnetic_atom": -33}, {"order": "Co opposed to Cr (spins opposed in none of the Co1–Co3 pairs at 3.75 Å, none of the Co1–Co1 pairs at 4.79 Å, all of the Co3–Cr pairs at 5.10 Å and none of the Co1–Co2 pairs at 5.19 Å)", "energy_meV_per_magnetic_atom": -19.7}, {"order": "parallel spins", "energy_meV_per_magnetic_atom": 0}]}, "ground_state": {"method": "r²SCAN+U", "program": "dft", "energy_above_hull_meV_per_atom": 46}, "notes_on_the_results": {"notes": ["By their coarse meshes of k-points, the list's energies can be several meV off.", "Spins are opposed in all of the Co2–Cr pairs at 3.75 Å and in all of the Co1–Co3 pairs at 3.75 Å.", "This is the lowest state found from 37 collinear starts. The list's distances and energies, per Co or Cr atom, are from rougher runs with fewer k-points, on the structure relaxed from parallel spins. With the two compared states relaxed and with the full k-points, this state lies 36 meV per Co or Cr atom below parallel spins. The list leaves out further states, from −32 up.", "The electrons with a U may settle in several states, and this is the lowest that a search found in this cell."]}}